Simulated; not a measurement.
{"step": "Al(N(CH3)2)3* + NiCl2* → Al(N(CH3)2)3Cl* + NiCl*", "face": "NiAl(100)", "about": "Part of a network of reactions for the thermal atomic layer deposition of NiAl on itself. The slab was cut from the crystal at rev-vdW-DF2's lattice (a = 2.881 Å), and is 8.6 Å thick, with its lowest 57% of atoms held and Al outermost. In rev-vdW-DF2 its surface energy is 26% above that of the lowest face that was tried, (110), at chemical potentials midway between those of the film's equilibria with its two neighbouring solids. In rev-vdW-DF2's tests of this slab with Cl, CO and an adatom, a finer k-mesh than the energies' moved an energy of adsorption by up to 0.02 eV (1.4%), a wider cell (where the site was the same) by 0.007 eV (0.4%), and more held layers by 0.03 eV (1.9%), where the percentages are of those energies' mean size.", "method": "Plane-wave PAW DFT in our DFT code. rev-vdW-DF2 made the structures and vibrations, from starts that learned potentials proposed, and r²SCAN+rVV10, optB88-vdW and RPBE are single points on those structures. optB88-vdW is close kin to rev-vdW-DF2, so their agreement shows little, and RPBE has no dispersion, so it binds large fragments too weakly. A star marks what is adsorbed. Each fragment is alone in its cell on a clean face, where a film that grows is crowded and rough. Energies are electronic, with no zero-point energy unless they say so. The slab is Al72Ni54, with its lowest 72 atoms held, in a cell of 1.49 nm² by 27.5 Å, with a dipole correction. Its k-mesh is 2×2 shifted for structures and 3×3 shifted for energies, which are extrapolated from a Gaussian smearing of 0.2 eV. Each energy had a search for lower electronic states. rev-vdW-DF2's also tested for a magnet, and the other methods have spin only where it found one. Wavenumbers are with the slab held still, so by the reduced mass the stretch of a bond to one of its atoms is too low, by up to about half where that atom is much the lighter. Reactants and products are each at their lowest found, and apart, from runs that aren't among those timed here. For a metal complex that any cycle doses, a whole silane, H2, O2, O3 and N2O, that is only among the forms in which it lands from the gas. Atoms count as bonded within 1.22 times the sum of their covalent radii plus 0.1 Å, and hollows of different stacking aren't told apart.", "search": "The learned potential PET-MAD began 18 scans and 40 guesses with the bonds half made, and refined the lowest, which it also tried at 24 other places. Another learned potential climbed from 32 copies of the lowest tops. DFT tried 2 of the lowest paths, and a lower one may exist. Moves between sites and conformers are taken to be faster than the step. One calculator jumped between all these structures, which is the likely cause of any warning on its trajectory's energy.", "known_errors": ["Against 15 barriers of small molecules on Ru, Rh, Ir and NiAl, derived from measurements (three are those of functionals that match molecular beams, one of them RPBE), the mean absolute error was 0.41 eV (46% of the mean size) in rev-vdW-DF2, 0.50 (55%) in r²SCAN+rVV10, 0.35 (39%) in optB88-vdW and 0.16 (18%) in RPBE. On average rev-vdW-DF2 put the 7 from the gas 0.56 eV (77%) too low, the 5 splittings on the surface 0.29 eV (31%) too low and the 3 recombinations 0.28 eV (22%) too high. In rev-vdW-DF2, 29 differences between them of over 0.2 eV (0.87 on average) were 58% off, and 86% had the right sign. So rev-vdW-DF2 missed our pass mark (0.2 eV and 25%, with differences under 50% off and 85% right in sign). RPBE met it. Trends between faces are barely tested. No measured case had a halogen, a precursor or a large ligand, or was on Mo or a silicide.", "In all 26 whole reactions that were checked against tabulated enthalpies (of metal halides, carbonyls and RuO₄), all four methods put the way from the gaseous precursor to the film too far uphill, by a mean 1.6 to 1.9 eV a molecule (47% to 57% of the mean size). Their spread doesn't show this error, and how it's shared among the steps is unknown.", "A random 162 steps were searched again on PET-MAD alone, about three times as hard and from another seed. In rev-vdW-DF2 its top was over 0.1 eV lower (about 14% of a typical barrier) in 24, and that much higher in 11. Only 10 of the lower ones were converged saddles that lead to the products, and those were at most 0.5 eV lower.", "As a test of the program alone, VASP made r²SCAN+rVV10 single points on the same structures for 1099 steps of smaller fragments without spin. Its barriers differed from our DFT code's by a mean 0.004 eV (0.6% of their mean size), and by at most 0.03."], "outcome": "The top is a saddle that was converged on DFT's forces, with a negative curvature along its mode. DFT relaxations from its two sides gave the structures before and after it. Those could stop at 0.05 eV/Å, so either may be a shelf and no true minimum.", "top_above_the_reactants_eV": {"rev-vdW-DF2": 0.92, "r²SCAN+rVV10": 0.98, "optB88-vdW": 0.94, "RPBE": 1.15, "range": "0.23 eV, 23% of their mean size (0.06 eV without RPBE)"}, "reaction_energy_eV": {"rev-vdW-DF2": 0.05, "r²SCAN+rVV10": 0.09, "optB88-vdW": 0.03, "RPBE": 0.37, "range": "0.34 eV, 252% of their mean size (0.06 eV without RPBE)", "signs": "too near zero to tell"}, "rates": {"about": "By transition-state theory, at kT/h over the highest in free energy of the top and the two sides, with no tunnelling, diffusion or count of equivalent paths. Where two fragments meet, a constant is per site, and is to be multiplied by both coverages. The adsorbate's atoms vibrate harmonically on a rigid slab, with imaginary modes and those under 50 cm⁻¹ raised to that, which understates the entropy of what is loosely bound.", "°C": [200, 300, 400], "forward": {"rev-vdW-DF2_zero_point_change_to_the_top_eV": 0.02, "rev-vdW-DF2_prefactor_over_the_top_at_300_°C_per_s": "1.0e+12", "log10_rate_constant_per_s": {"rev-vdW-DF2": [1.9, 3.7, 4.9], "r²SCAN+rVV10": [1.3, 3.2, 4.5], "optB88-vdW": [1.8, 3.5, 4.8], "RPBE": [-0.5, 1.7, 3.2], "range": [2.4, 2.0, 1.7], "range_without_RPBE": [0.6, 0.5, 0.4]}}, "backward": {"rev-vdW-DF2_zero_point_change_to_the_top_eV": -0.07, "rev-vdW-DF2_prefactor_over_the_top_at_300_°C_per_s": "4.4e+13", "log10_rate_constant_per_s": {"rev-vdW-DF2": [5.0, 6.5, 7.6], "r²SCAN+rVV10": [4.8, 6.4, 7.5], "optB88-vdW": [4.5, 6.2, 7.3], "RPBE": [6.0, 7.4, 8.4], "range": [1.5, 1.2, 1.1], "range_without_RPBE": [0.5, 0.3, 0.3]}}}, "in_rev-vdW-DF2": {"apart": {"Al(N(CH3)2)3*": "Al to 3 Al; N to 1 Al (×2)", "NiCl2*": "Ni to 4 Al and 1 Ni; Cl to 1 Al (×2)", "Al(N(CH3)2)3Cl*": "Al to 1 Al; N to 1 Al (×3)", "NiCl*": "Ni to 4 Al and 1 Ni; Cl to 1 Al"}, "along_the_path": {"before": {"eV_against_the_top_on_the_structures_mesh": -0.55, "parting_Ni29–Cl30_Å": 2.35, "forming_Al1–Cl30_Å": 4.35, "bonded": "Al to 3 Al; N to 1 Al (×2); Ni to 4 Al and 1 Ni; Cl to 1 Al (×2)"}, "top": {"eV_against_the_top_on_the_structures_mesh": 0.0, "parting_Ni29–Cl30_Å": 4.28, "forming_Al1–Cl30_Å": 2.54, "bonded": "Al to 2 Al; N to 1 Al (×2); Ni to 4 Al; Cl to 1 Al (×2)"}, "after": {"eV_against_the_top_on_the_structures_mesh": -0.39, "parting_Ni29–Cl30_Å": 4.94, "forming_Al1–Cl30_Å": 2.24, "bonded": "N to 1 Al (×2); Ni to 4 Al; Cl to 1 Al (×2)"}}, "at_the_top": {"bonds_to_the_slab_Å": {"Al1–Al(s)": [3.07, 3.11], "N6–Al(s)": [2.01], "N15–Al(s)": [2.04], "Ni29–Al(s)": [2.35, 2.39, 2.39, 2.41], "Cl30–Al(s)": [2.28], "Cl31–Al(s)": [2.34]}, "own_bonds_Å": {"Al1–N6": 2.01, "C2–N6": 1.49, "N6–C7": 1.49, "Al1–N15": 1.99, "C11–N15": 1.49, "N15–C16": 1.5, "Al1–N24": 1.82, "C20–N24": 1.45, "N24–C25": 1.45, "Al1–Cl30": 2.54, "Ni29–Cl31": 2.25}, "bader_charge_e": -3.45, "bader_charges_e": {"Al1": 2.17, "C2": 0.28, "N6": -1.51, "C7": 0.25, "C11": 0.27, "N15": -1.5, "C16": 0.27, "C20": 0.37, "N24": -1.38, "C25": 0.35, "Ni29": -1.35, "Cl30": -0.89, "Cl31": -0.73}, "work_function_eV": {"clean": 4.24, "with_it": 3.83}, "largest_move_of_a_slab_atom_Å": 0.25, "wavenumbers_cm-1": "38i 32 64 64 76 86 98 112 120 142 147 153 160 165 170 172 189 193 211 220 233 237 240 253 257 260 286 287 303 328 339 355 387 395 464 499 514 540 611 864 873 967 985 991 1057 1059 1066 1067 1077 1082 1121 1124 1133 1150 1178 1187 1251 1363 1377 1393 1395 1403 1407 1413 1417 1421 1424 1427 1431 1433 1438 1450 1452 1466 1470 2816 2839 2850 2860 2871 2891 2893 2906 2937 2952 2962 2965 2966 2984 2987 2991 3044 3064", "structure_Å": "Al1 0.00 0.00 2.57; C2 2.98 0.41 2.89; H3 2.71 0.53 3.96; H4 3.12 1.40 2.44; H5 3.95 -0.12 2.82; N6 1.94 -0.38 2.18; C7 2.12 -1.76 2.72; H8 1.35 -2.45 2.33; H9 3.11 -2.15 2.43; H10 2.05 -1.74 3.81; C11 0.83 2.80 2.79; H12 0.57 3.87 2.64; H13 0.95 2.64 3.87; H14 1.78 2.62 2.29; N15 -0.25 1.94 2.23; C16 -1.51 2.48 2.84; H17 -2.40 2.00 2.42; H18 -1.50 2.31 3.93; H19 -1.57 3.56 2.66; C20 -0.19 0.35 5.47; H21 -1.22 0.54 5.84; H22 0.27 1.33 5.27; H23 0.37 -0.10 6.32; N24 -0.16 -0.51 4.31; C25 -0.70 -1.82 4.63; H26 -1.75 -1.77 4.99; H27 -0.70 -2.48 3.75; H28 -0.10 -2.32 5.42; Ni29 -6.29 -2.14 1.27; Cl30 -2.48 -0.48 2.24; Cl31 -6.35 -4.10 2.39; Al(s) 1.90 -0.22 0.18; Al(s) -0.24 1.99 0.19; Al(s) -6.28 -0.14 0.04; Al(s) -4.31 -2.15 -0.06; Al(s) -8.26 -2.15 -0.09; Al(s) -6.29 -4.22 0.05; Al(s) -2.30 -0.13 -0.01"}}, "notes": ["Whatever has over nine atoms other than H is in a wider cell than the rest. Each energy is taken against its own cell's clean slab."], "run_times": ["a search for a fragment's poses with the learned potential PET-MAD (154 atoms): 2,125 s on 16 vCPUs (AMD EPYC).", "a search for a step's saddles with the learned potential PET-MAD (157 atoms): 3,925 s on 16 vCPUs (AMD EPYC).", "rev-vdW-DF2 search for a saddle and its ends in our DFT code, with the learned potential PET-MAD choosing the steps (157 atoms): 4,015 s on 16 vCPUs (Intel Xeon).", "rev-vdW-DF2 relaxation of a slab in our DFT code (126 atoms): 69 s on 16 vCPUs (Intel Xeon).", "rev-vdW-DF2 single point on a slab in our DFT code, with a search for lower electronic states, 3 runs (126 to 157 atoms): 41 to 721 s each on 16 vCPUs (AMD EPYC).", "r²SCAN+rVV10 single point on a slab in our DFT code, with a search for lower electronic states, 2 runs (126 to 157 atoms): 311 to 507 s each on 16 vCPUs (Intel Xeon).", "optB88-vdW single point on a slab in our DFT code, with a search for lower electronic states, 2 runs (126 to 157 atoms): 85 to 259 s each on 16 vCPUs (AMD EPYC, Intel Xeon).", "RPBE single point on a slab in our DFT code, with a search for lower electronic states, 2 runs (126 to 157 atoms): 59 to 196 s each on 16 vCPUs (AMD EPYC, Intel Xeon).", "searches for saddles and their ends with a learned potential, and not DFT (157 atoms): 31 s on one shared H100.", "rev-vdW-DF2 force constants of an adsorbate by finite differences in our DFT code, 6 runs (157 atoms): 778 to 2,644 s each on 16 vCPUs (AMD EPYC, Intel Xeon)."]}